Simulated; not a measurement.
{"material": "amorphous Al₉₀Si₁₀ oxide", "nominal_atomic_percent": {"Al": 35.29, "O": 60.78, "Si": 3.92}, "how_its_cells_were_made": "The learned potential PET-MAD-S 1.6 cooled 6 melts of about 102 atoms (starting temperature 3100 to 3600 K) at 68 to 78 K/ps, with its pressure corrected to DFT's, to 45% of their starting temperature, and then to 300 K in a few ps. VASP, in r²SCAN+rVV10 without spin, then relaxed each glass's atoms and volume at 0 K. Springs kept the hot anions from pairing. So fast a quench leaves more disorder than a real glass has, and the composition may really crystallise or unmix.", "cell": "Number 4 of 6. One cell's values scatter about the glass's.", "atoms_in_the_cell": {"Al": 36, "O": 62, "Si": 4}, "structure": {"method": "A learned potential's quench, last relaxed in r²SCAN+rVV10 by our DFT code.", "cubic_cell_side_angstrom": 10.431, "positions_angstrom": {"Al": [[8.79, 2.72, 7.94], [5.09, 4.78, 2.38], [5.92, 3.09, 9.16], [1.38, 10.06, 4.54], [6.72, 3.03, 4.12], [1.23, 7.6, 6.55], [6.74, 5.63, 5.41], [0.65, 3.98, 3.59], [2.3, 10.14, 7.65], [5.21, 8.01, 3.47], [5.14, 1.85, 1.56], [2.16, 1.89, 3.09], [4.93, 3.04, 6.15], [1.34, 8.2, 9.78], [9.22, 6.57, 8.56], [1.03, 3.44, 8.97], [7.34, 0.76, 10.04], [4.6, 0.44, 4.2], [8.47, 5.29, 2.9], [5.17, 9.1, 8.79], [0.09, 5.79, 0.67], [1.98, 2.77, 6.25], [0.45, 6.99, 3.68], [2.94, 5.24, 4.94], [9.95, 4.74, 6.66], [5.97, 6.24, 8.54], [2.18, 7.91, 1.93], [6.25, 9.93, 1.52], [7.26, 5.7, 0.27], [3.7, 1.67, 8.86], [8.25, 8.48, 3.37], [2.54, 3.63, 0.87], [4.27, 6.69, 0.64], [10.24, 0.53, 9.47], [8.11, 9.78, 7.6], [5.88, 8.24, 6.11]], "O": [[9.31, 9.54, 2.57], [2.72, 6.61, 6.07], [10.35, 0.56, 5.18], [1.78, 9.3, 6.2], [1.05, 9.07, 1.02], [3.38, 3.8, 5.91], [2.46, 1.45, 7.32], [4.0, 7.75, 2.23], [8.43, 0.93, 6.86], [6.38, 3.95, 5.84], [6.69, 8.58, 2.56], [0.07, 6.37, 7.23], [6.28, 4.72, 9.54], [4.9, 2.56, 7.82], [5.72, 6.95, 4.74], [1.1, 3.93, 7.25], [1.42, 2.75, 4.59], [8.77, 5.33, 1.11], [7.45, 2.25, 9.03], [3.81, 4.92, 0.99], [2.49, 2.68, 9.69], [10.39, 7.79, 5.25], [1.36, 3.35, 2.17], [9.05, 4.57, 8.23], [4.28, 5.65, 8.02], [1.06, 0.5, 2.86], [9.07, 6.93, 3.26], [5.32, 1.91, 4.84], [3.43, 2.27, 1.88], [7.65, 6.74, 9.37], [7.04, 1.06, 1.29], [7.99, 1.82, 4.33], [10.12, 0.86, 0.7], [2.89, 0.68, 4.36], [9.43, 4.09, 3.55], [10.25, 2.14, 8.77], [7.88, 8.46, 5.15], [5.97, 6.05, 1.42], [4.96, 0.26, 2.45], [5.12, 7.46, 9.64], [8.62, 10.27, 9.22], [1.04, 4.56, 10.32], [9.36, 3.04, 6.21], [6.43, 9.41, 7.48], [5.12, 9.3, 4.76], [1.19, 5.45, 4.45], [10.35, 7.07, 9.86], [4.04, 5.15, 3.68], [2.14, 7.63, 8.19], [1.6, 8.42, 3.57], [6.55, 6.67, 6.94], [6.11, 9.83, 10.16], [6.96, 4.91, 3.69], [5.87, 3.17, 2.47], [8.6, 5.86, 5.73], [5.01, 2.02, 10.21], [0.96, 6.48, 2.04], [8.93, 8.19, 7.44], [1.01, 9.81, 8.88], [3.77, 10.28, 8.72], [4.41, 8.21, 7.23], [2.65, 7.41, 0.25]], "Si": [[0.11, 10.21, 1.79], [8.94, 7.47, 5.94], [3.48, 6.91, 7.52], [9.09, 1.53, 5.45]]}}, "density": {"method": "The volume that VASP's r²SCAN+rVV10 gave after the learned potential's quench.", "known_error": "It was 4% from the measured density (root mean square) in 45 oxide glasses and dense films.", "g_per_cm3": 3.04}, "thermal_conductivity": {"method": "Calculated by the harmonic theory of Allen and Feldman, in r²SCAN+rVV10 without spin, by our plane-wave PAW DFT code. That relaxed the cell's atoms again at its volume, to 0.003 eV/Å, and found its force constants by perturbation theory, at 500 eV and Γ. They were interpolated to 4×4×4 wavevectors, with the long-ranged forces of the Born charges. A mode's diffusivity sums its couplings to the others by the heat flux, and we gave that sum's delta function a Gaussian's standard deviation of 1.5 meV, which is four spacings of the lower half of the modes. The modes have Bose–Einstein statistics, and the structure is frozen at every temperature. Anharmonicity, the long free paths of sound waves, any electrons' heat and a film's interfaces are left out.", "known_error": "It usually reads low, and it failed its check on films. For about 55 bulk oxide glasses at room temperature, it gave a median 0.8 of the measured value, and 0.65 to 1.1 for eight in ten. About a quarter of those were measured as diffusivities, which we multiplied by our own heat capacities. For 19 oxide and nitride films the median was 0.8 too, but that range was 0.5 to 1.6, and it predicted the changes between one laboratory's films no better than assuming none. In–Zn and In–Ga–Zn oxides read 0.45 to 0.75, and no oxide of Hf or Zr could be checked. Other temperatures are nearly unchecked, and the cold values can be much lower still, as Si₃N₄'s was at 100 K.", "at_300_k_w_per_m_k": 1.45, "along_x_y_and_z_at_300_k_w_per_m_k": [1.46, 1.35, 1.54], "by_temperature_w_per_m_k": {"100 K": 0.544, "150 K": 0.872, "200 K": 1.13, "250 K": 1.31, "300 K": 1.45, "400 K": 1.63, "500 K": 1.73, "600 K": 1.79}}, "dielectric_response": {"method": "Perturbation theory in r²SCAN+rVV10 by our DFT code, on a shifted 2×2×2 mesh, with the ions' part from the harmonic modes at Γ. One soft mode can dominate that part in a cell.", "known_error": "These weren't themselves checked against measurements. In 356 oxide cells both constants were a median 2% above those of a method in VASP, whose static constant erred by about 25% against measured oxides. That one was 1.6 to 1.8 times too high for five of nine films with much La or Zr, and only 0.4 to 0.6 of the four highest measured constants, those of Nb₂O₅, SrTa₂O₆, LaLuO₃ and a bismuth borate.", "electronic_dielectric_constant": 2.72, "static_dielectric_constant": 7.22, "mean_born_charges_e": {"Al": 2.75, "O": -1.8, "Si": 3.16}}, "run_times": ["r²SCAN+rVV10 relaxation, perturbation theory with a field and Allen–Feldman sums in our DFT code (102 atoms): 308 s on 16 vCPUs (AMD EPYC)."]}